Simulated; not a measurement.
{"formula": "In2O3", "space_group": "Ia-3", "property": "relaxed structure and ground state", "method": {"name": "PBEsol", "program": "dft", "in_general": "The crystal is relaxed with density functional theory in a plane-wave PAW code, using PBEsol, a GGA functional, with spin. DFT starts from a learned potential's guess (PET-MAD or PET-OMat) where that lies near the starting structure, and from the starting structure too where the guess goes far. A few collinear magnetic orders are tried wherever a moment survives, and the relaxation keeps the starting symmetry unless such an order lowers it. All this is at 0 K, for perfectly ordered crystals, without zero-point energy, spin–orbit coupling, a Hubbard U or long-range dispersion forces."}, "values": {"volume_Å3_per_atom": 13.12, "density_g_per_cm3": 7.03, "formation_energy_eV_per_atom": -1.65, "band_gap_eV": 1.04, "least_direct_gap_eV": 1.04, "magnetic_order": "none"}, "structure": {"cell": {"a": 10.162}, "sites": [["In", "8a", 0, 0, 0], ["In", "24d", 0.284, 0, 0.25], ["O", "48e", 0.0955, 0.14, 0.6321]], "relaxed_in": "PBEsol", "starting_structure": "a measured one from the Crystallography Open Database", "before_relaxation": {"space_group": "Ia-3", "cell": {"a": 10.117}, "sites": [["In", "8a", 0, 0, 0], ["In", "24d", 0.2837, 0, 0.25], ["O", "48e", 0.0942, 0.1412, 0.6296]]}}, "measured": ["Measured at an unlisted temperature: a = 10.117 Å (Marezio, Acta Crystallographica, 1966; COD 2310009). The relaxed volume is 1.3% larger. In the measured cell, the relaxed fractional coordinates put every atom within 0.04 Å of its measured place."], "notes_on_the_results": {"notes": ["Relaxed In₂O₃: space group Ia-3, 40 atoms in the primitive cell, 13.12 Å³ per atom, 7.03 g/cm³", "Neighbours: In1 has 6 O at 2.18 Å [InO₆ octahedron, angles 81 to 99°]. In2 has 6 O (2 at 2.14, 2 at 2.20 and 2 at 2.23 Å). O has 4 In at 2.14 to 2.23 Å. The shortest In–In distance is 3.36 Å.", "Formation energy: −1.650 eV per atom, from tetragonal In (space group I4/mmm) and O₂ molecules.", "Magnetism: no moments survive from a start with parallel spins.", "Band gap (PBEsol): 1.04 eV, direct, at Γ."]}, "run_times": {"this_calculation": ["The learned potential PET-MAD, first guess at the structure, which DFT may not use (40 atoms): 16 s on 4 vCPUs (Intel Xeon).", "PBEsol single point, 2 runs (40 atoms): 13 s (5×5×5 k-mesh) and 17 s (3×3×3 k-mesh, spin-polarised) on 4 vCPUs (AMD EPYC).", "PBEsol relaxation (40 atoms, 3×3×3 k-mesh, 4 steps): 13 s on 16 vCPUs (AMD EPYC).", "PBEsol single point with band energies (40 atoms, 3×3×3 k-mesh, bands at 25 k-points): 10 s on 16 vCPUs (AMD EPYC).", "PBEsol single point with band energies (40 atoms, 3×3×3 k-mesh, bands at 2 k-points): 8 s on 4 vCPUs (AMD EPYC).", "Together these used 9.7 vCPU-minutes."]}}